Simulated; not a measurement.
{"series": "H replaced by Br (1/2 for each (1×1) cell), on H-ended (110) faces of the class: group IV", "what_changes": "the material, and with it the slab's cell and thickness", "about": "These values are gathered from the members' own records, and the series may have further members that aren't given here. A pair of members is compared in the methods that have both. The methods disagree on it if two put it in opposite orders, each by more than any stated margin, and it's otherwise too close to tell if one is within that margin. Signs are counted likewise. A percentage is null where the mean size is within the margin. Agreement between methods doesn't show that they're right.", "quantities": [{"quantity": "the mean energy of H(surface) + HBr(g) → Br(surface) + H₂(g), in eV", "methods_and_checks": ["r²SCAN+rVV10, on the lowest structures that a search on learned potentials and DFT's relaxations found. A mean or a change counts from the starting surface. RPBE, rev-vdW-DF2 and HSE06 are single points on the r²SCAN+rVV10 structures and lattice, and of those only rev-vdW-DF2 has dispersion. The cell keeps the untreated lattice, so a modified layer can be strained. Energies have no zero-point, thermal or spin–orbit terms, and none is a barrier. Against measurements, r²SCAN+rVV10 overbound atoms on metals by a mean 12% of their bonds (28% for halogens), where RPBE erred by 5%, and its shifts of levels were off by 38%. Both missed our marks. No binding energy was checked on a semiconductor."], "members": [{"member": "Ge(110), with one H on each top Ge atom, at 2.2 per nm²", "note": "The added atoms lie on the surface, and break none of its back bonds.", "r²SCAN+rVV10": -0.9, "RPBE": -0.61, "rev-vdW-DF2": -0.92, "HSE06": -0.66}, {"member": "Si(110), with one H on each top Si atom, at 2.4 per nm²", "note": "The added atoms lie on the surface, and break none of its back bonds.", "r²SCAN+rVV10": -0.89, "RPBE": -0.56, "rev-vdW-DF2": -0.88, "HSE06": -0.64}], "agreement": {"margin": 0.03, "all methods": {"on_each_member's_sign": {"agree": 2, "disagree": 0}, "on_each_pair's_order": {"agree": 0, "disagree": 0, "too_close_to_tell": 1}}, "RPBE against r²SCAN+rVV10": {"on_each_member's_sign": {"agree": 2, "disagree": 0}, "on_each_pair's_order": {"agree": 0, "disagree": 0, "too_close_to_tell": 1}, "mean_difference": 0.31, "mean_absolute_difference_as_percent_of_the_mean_size": 34.6, "mean_absolute_difference_in_changes_between_members_as_percent_of_their_mean_size": null}, "rev-vdW-DF2 against r²SCAN+rVV10": {"on_each_member's_sign": {"agree": 2, "disagree": 0}, "on_each_pair's_order": {"agree": 0, "disagree": 0, "too_close_to_tell": 1}, "mean_difference": -0.005, "mean_absolute_difference_as_percent_of_the_mean_size": 1.7, "mean_absolute_difference_in_changes_between_members_as_percent_of_their_mean_size": null}, "HSE06 against r²SCAN+rVV10": {"on_each_member's_sign": {"agree": 2, "disagree": 0}, "on_each_pair's_order": {"agree": 0, "disagree": 0, "too_close_to_tell": 1}, "mean_difference": 0.245, "mean_absolute_difference_as_percent_of_the_mean_size": 27.4, "mean_absolute_difference_in_changes_between_members_as_percent_of_their_mean_size": null}}}, {"quantity": "the rise of the vacuum level over the slab's inside, in eV", "methods_and_checks": ["r²SCAN+rVV10, on the lowest structures that a search on learned potentials and DFT's relaxations found. A mean or a change counts from the starting surface. RPBE, rev-vdW-DF2 and HSE06 are single points on the r²SCAN+rVV10 structures and lattice, and of those only rev-vdW-DF2 has dispersion. The cell keeps the untreated lattice, so a modified layer can be strained. Energies have no zero-point, thermal or spin–orbit terms, and none is a barrier. Against measurements, r²SCAN+rVV10 overbound atoms on metals by a mean 12% of their bonds (28% for halogens), where RPBE erred by 5%, and its shifts of levels were off by 38%. Both missed our marks. No binding energy was checked on a semiconductor."], "members": [{"member": "Ge(110), with one H on each top Ge atom, at 2.2 per nm²", "r²SCAN+rVV10": 0.65, "RPBE": 0.61, "rev-vdW-DF2": 0.62, "HSE06": 0.67}, {"member": "Si(110), with one H on each top Si atom, at 2.4 per nm²", "r²SCAN+rVV10": 0.46, "RPBE": 0.43, "rev-vdW-DF2": 0.44, "HSE06": 0.49}], "agreement": {"margin": 0.03, "all methods": {"on_each_member's_sign": {"agree": 2, "disagree": 0}, "on_each_pair's_order": {"agree": 1, "disagree": 0}}, "RPBE against r²SCAN+rVV10": {"on_each_member's_sign": {"agree": 2, "disagree": 0}, "on_each_pair's_order": {"agree": 1, "disagree": 0}, "mean_difference": -0.035, "mean_absolute_difference_as_percent_of_the_mean_size": 6.3, "mean_absolute_difference_in_changes_between_members_as_percent_of_their_mean_size": 5.3}, "rev-vdW-DF2 against r²SCAN+rVV10": {"on_each_member's_sign": {"agree": 2, "disagree": 0}, "on_each_pair's_order": {"agree": 1, "disagree": 0}, "mean_difference": -0.025, "mean_absolute_difference_as_percent_of_the_mean_size": 4.5, "mean_absolute_difference_in_changes_between_members_as_percent_of_their_mean_size": 5.3}, "HSE06 against r²SCAN+rVV10": {"on_each_member's_sign": {"agree": 2, "disagree": 0}, "on_each_pair's_order": {"agree": 1, "disagree": 0}, "mean_difference": 0.025, "mean_absolute_difference_as_percent_of_the_mean_size": 4.5, "mean_absolute_difference_in_changes_between_members_as_percent_of_their_mean_size": 5.3}}}]}